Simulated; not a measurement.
{"formula": "HfTiRuRh", "space_group": "F-43m", "property": "orbital make-up of the electronic states", "method": {"name": "r²SCAN, with Löwdin's projections of the states", "program": "our DFT code", "known_error": "In our tests on 61 crystals, our DFT code and VASP agreed within 0.05 eV on a centre and 1 point on a share nine times in ten, but another choice of orbitals often changes a share by 10 to 60% of itself, and typically moves a centre by 0.1 eV, or by 0.3 for an early metal's d and 0.7 for a metal's p."}, "notes": ["Our DFT code projects the states on free atoms' orbitals, made orthogonal by Löwdin's method, and our own script averages over energy, so counts and shares are approximate.", "A shell's centre is the mean energy of the middle 80% of its filled states, over all its element's atoms, and its marks are the means around their 10% and 90% points. Its count includes its share of the bonds, so a formally empty shell has one too.", "Energies are from the Fermi level, and states are counted down to −12 eV, or −17 for Hf 5d and Ti 3d. A shell may have gaps between its marks, so its centre is a mean and needn't be a level. Weight in a distant band can pull a mark far out, and the centre too.", "Densities of states are of both spins, and are converged to about 5%, except beside narrow peaks and in dips. Those at the Fermi level are averaged over about 0.1 eV, so beside a steep edge they take in its tail.", "The rest of the states lies in shells that aren't named, such as most elements' outer s, or in no orbital, as between the atoms. Most metals' empty p shells aren't projected on, so their neighbours' counts and shares take in part of that weight.", "These states are calculated without spin–orbit coupling, which would split Hf 5d."], "values": {"filled_shells": {"Hf 5d": {"electrons_per_atom": 2.9, "centre_eV": -3.49, "lower_mark_eV": -5.1, "upper_mark_eV": -1.2}, "Ti 3d": {"electrons_per_atom": 2.7, "centre_eV": -2.79, "lower_mark_eV": -4.9, "upper_mark_eV": -0.4}, "Ru 4d": {"electrons_per_atom": 7.4, "centre_eV": -3.13, "lower_mark_eV": -4.8, "upper_mark_eV": -1.9}, "Rh 4d": {"electrons_per_atom": 8.3, "centre_eV": -3.69, "lower_mark_eV": -5.0, "upper_mark_eV": -1.9}}, "states_at_the_fermi_level_per_eV_per_atom": 0.85, "mean_states_per_eV_per_atom_in_ranges_from_the_fermi_level": {"−1.5 to 0 eV": 0.35, "−0.3 to 0 eV": 0.64, "0 to 0.3 eV": 1.13, "0 to 1.5 eV": 1.53}, "shares_at_the_fermi_level_percent": {"Ti 3d": 34, "Rh 4d": 27, "Ru 4d": 15, "Hf 5d": 15, "the rest": 9}, "states_at_the_fermi_level_per_eV_per_atom_of_its_element": {"Hf 5d": 0.5, "Ti 3d": 1.17, "Ru 4d": 0.5, "Rh 4d": 0.93}}, "structure": {"cell": {"a": 6.326}, "sites": [["Hf", "4a", 0, 0, 0], ["Ti", "4b", 0.5, 0.5, 0.5], ["Ru", "4c", 0.25, 0.25, 0.25], ["Rh", "4d", 0.75, 0.75, 0.75]], "relaxed_in": "r²SCAN", "starting_structure": "a calculated one from the Alexandria database"}, "ground_state": {"method": "r²SCAN", "program": "our DFT code", "energy_above_hull_meV_per_atom": 97, "magnetic_order": "none"}, "notes_on_the_results": {"notes": ["Within 1.5 eV of the Fermi level the density of states, per eV and atom and averaged over about 0.1 eV, is highest (2.26) at +1.20 eV. It stays above half of that from +0.12 to +1.38 eV. Within 1.5 eV of the Fermi level it is lowest (0.19) at −0.85 eV."]}, "run_times": {"this_property": ["Our DFT code, r²SCAN single point with density of states (4 atoms, 10×10×10 k-mesh, 18×18×18 k-mesh for the density of states): 35 s on 4 vCPUs (Intel Xeon)."]}}